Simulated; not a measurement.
{"formula": "AgMgSn2Se4", "space_group": "P2/m", "property": "relaxed structure and formation energy", "method": {"name": "r²SCAN", "program": "dft", "known_error": "On compounds other than oxides and halides in our tests, it missed measured formation enthalpies by 0.06 eV per atom and volumes by 1.6% on average. Its competing phases and elements may have used any of our builds. Put on one zero, their energies agreed within 0.13 meV per atom in nine of ten, but about one magnetic run in fifty ended in another state."}, "notes": ["A learned potential took the relaxation's first steps, and DFT finished it. No distortion of lower symmetry was looked for, except any that an order of spins or orbitals brings, so the crystal may be unstable against one.", "The values with spin–orbit coupling rest on a further run, with no atom moved. All the others leave it out.", "The hull is built from a list of measured and predicted phases of these elements, in the same method. Most of those were relaxed by a learned potential and then loosely by DFT, which in a few left the potential's cell as it was.", "In our tests the cohesive energies of 22 transition metals missed by 0.4 eV per atom on average, and a compound carries its elements' errors in proportion.", "The states at the Fermi level are averaged over about 0.1 eV.", "A label such as Sn1 counts that element's sites, in the structure's order.", "The formation energy is relative to fcc Ag, hcp Mg, grey Sn and trigonal Se.", "Our list of phases has no other structure of this formula, so none was compared."], "values": {"formation_energy_eV_per_atom": -0.604, "energy_above_hull_meV_per_atom": 48, "cohesive_energy_eV_per_atom": 3.26, "band_gap_eV": 0.0, "states_at_fermi_level_per_eV_per_atom": 0.18, "unenhanced_sommerfeld_coefficient_mJ_per_K2_per_mol_of_atoms": 0.43, "density_g_per_cm3": 6.03, "volume_Å3_per_atom": 23.61, "magnetic_order": "none", "formation_energy_with_spin_orbit_eV_per_atom": -0.597, "band_gap_with_spin_orbit_eV": 0.0, "states_at_fermi_level_with_spin_orbit_per_eV_per_atom": 0.18, "dimensions_of_bonding": 3, "is_polar": false, "nearest_neighbours_Å": {"Mg–Se": 2.75, "Ag–Se": 2.85, "Sn–Se": 2.88}, "neighbours": {"Ag": "6 Se (4 at 2.85 and 2 at 2.86 Å) [AgSe₆ octahedron, angles 85 to 95°]", "Mg": "6 Se (2 at 2.75 and 4 at 2.77 Å) [MgSe₆ octahedron, angles 86 to 94°]", "Sn1": "6 Se at 2.98 Å [SnSe₆ octahedron, angles 86 to 94°]", "Sn2": "6 Se (2 at 2.88 and 4 at 2.89 Å) [SnSe₆ octahedron, angles 86 to 94°]", "Se1": "2 Mg at 2.77 Å, 1 Ag at 2.86 Å and 3 Sn (1 at 2.88 and 2 at 2.98 Å)", "Se2": "1 Mg at 2.75 Å, 2 Ag at 2.85 Å and 3 Sn (2 at 2.89 and 1 at 2.98 Å)"}, "lowest_mixture_of_other_formulas": [{"formula": "Ag2MgSnSe4", "space_group": "I-4", "share_of_atoms": 0.5, "formation_energy_eV_per_atom": -0.593, "structure_is_from": "Alexandria"}, {"formula": "SnSe", "space_group": "Pnma", "share_of_atoms": 0.375, "formation_energy_eV_per_atom": -0.455, "structure_is_from": "the Materials Project"}, {"formula": "MgSe", "space_group": "P6_3mc", "share_of_atoms": 0.125, "formation_energy_eV_per_atom": -1.473, "structure_is_from": "the Materials Project"}], "energy_above_that_mixture_meV_per_atom": 48}, "structure": {"cell": {"a": 6.964, "b": 4.047, "c": 7.099, "beta": 109.31}, "sites": [["Ag", "1a", 0, 0, 0], ["Mg", "1f", 0, 0.5, 0.5], ["Sn", "1e", 0.5, 0.5, 0], ["Sn", "1g", 0.5, 0, 0.5], ["Se", "2m", 0.2308, 0, 0.7326], ["Se", "2n", 0.2365, 0.5, 0.2567]], "relaxed_in": "r²SCAN", "before_relaxation": {"source": "a calculated one from the Alexandria database", "space_group": "P2/m", "cell": {"a": 7, "b": 4.079, "c": 7.152, "beta": 109.5}, "sites": [["Ag", "1a", 0, 0, 0], ["Mg", "1f", 0, 0.5, 0.5], ["Sn", "1e", 0.5, 0.5, 0], ["Sn", "1g", 0.5, 0, 0.5], ["Se", "2m", 0.23, 0, 0.7324], ["Se", "2n", 0.2353, 0.5, 0.2558]]}}, "notes_on_the_results": {"notes": ["Through its 6 Se, Ag shares edges with 2 Ag, 4 Mg and 6 Sn, and corners with 6 Sn. Through its 6 Se, Mg shares edges with 4 Ag, 2 Mg and 6 Sn, and corners with 6 Sn. Through its 6 Se, Sn1 shares edges with 4 Ag, 2 Mg and 6 Sn, and corners with 6 Mg. Through its 6 Se, Sn2 shares edges with 2 Ag, 4 Mg and 6 Sn, and corners with 6 Ag.", "The MgSe in the mixture lies 11 meV per atom below a measured form, which is in space group Fm-3m (COD 9008673).", "No lower state came from starting with parallel spins."]}, "run_times": {"relaxation_and_ground_state": ["The learned potential PET-MAD, first guess at the structure, which DFT may not use (8 atoms): 9 s on 4 vCPUs (AMD EPYC).", "r²SCAN single point, 4 runs (8 atoms): from 14 s (54 k-points, spin-polarised) to 28 s (168 k-points, spin-polarised, light settings) on 4 vCPUs (AMD EPYC), summing to 81 s.", "r²SCAN single point (8 atoms, 432 k-points): 11 s on 16 vCPUs (AMD EPYC).", "r²SCAN relaxation (8 atoms, 224 k-points, 4 steps): 12 s on 16 vCPUs (AMD EPYC).", "r²SCAN single point with band energies (8 atoms, 240 k-points, bands at 298 k-points): 14 s on 16 vCPUs (AMD EPYC).", "r²SCAN single point with density of states (8 atoms, 96 k-points, 768-point k-mesh for the density of states): 9 s on 16 vCPUs (AMD EPYC).", "r²SCAN+SOC single point with density of states (8 atoms, 96 k-points, 768-point k-mesh for the density of states): 27 s on 16 vCPUs (AMD EPYC).", "Together these used 25 vCPU-minutes."]}}